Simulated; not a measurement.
{"formula": "BiMnO3", "space_group": "Pnma", "property": "lattice thermal conductivity", "of": {"temperature_K": 600}, "method": {"name": "the phonons' Boltzmann equation with three-phonon, four-phonon and isotope scattering but none by spins, and wave-like tunnelling between branches, on forces from r²SCAN+U", "program": "The DFT code, phono3py 4.13 and FourPhonon 1.3, with our own scripts for the force constants", "known_error": "In our tests near 300 K, some in PBEsol, crystals that were too anharmonic for this method or had imaginary modes came out at 0.3 to 4 times the measured value."}, "notes": ["The crystal is taken as perfectly ordered, and any mixing of its elements on one kind of site, as in a solid solution, would usually lower the conductivity, and greatly if their masses differ widely.", "The forces are those of the ferromagnetic state that was calculated, at 0 K. Heat that the spins carry is left out, and so is their scattering of phonons. That scattering would lower the lattice's part, above all where the spins are disordered. In our test at 300 K, MnF₂, MnO and MnTe, and NiO and Fe₂O₃ with a U, came out at 0.7 to 1.4 times their measured conductivities, but Cr₂O₃ at 3.4 times.", "Wavevectors q are in the reciprocal axes of the conventional cell.", "The vibrations are calculated without spin–orbit coupling, which can shift them with such heavy atoms.", "The remaining notes are on the crystal's structure and ground state.", "In our tests on oxides, the gap in r²SCAN with a U missed measured ones by 0.5 eV on average, and was about as often too wide as too narrow.", "r²SCAN+U can choose the wrong magnetic order, or give one to a crystal that really has none."], "caution": "Some of these results are doubtful; see the notes after them.", "structure": {"cell": {"a": 5.671, "b": 7.669, "c": 5.569}, "sites": [["Bi", "4c", 0.0389, 0.25, 0.4972], ["Mn", "4a", 0, 0, 0], ["O", "4c", 0.4715, 0.25, 0.6014], ["O", "8d", 0.2116, 0.5457, 0.6713]], "relaxed_in": "r²SCAN+U (U = 1.7 eV on Mn)", "starting_structure": "a calculated one from the Materials Project"}, "values": {"conductivity_W_per_m_K": null}, "ground_state": {"method": "r²SCAN+U", "program": "dft", "energy_above_hull_meV_per_atom": 32, "magnetic_order": "ferromagnetic"}, "notes_on_the_results": {"notes": ["The conductivity isn't settled, since at 600 K the calculated widths of its phonons are on average 13.9% of their frequencies, and we trust this perturbation theory only up to 8%. Without four-phonon scattering, whose calculated rates are unsure once they are so high, the mean width would be 9.0%. The fitted force constants give no imaginary phonon.", "The solution itself came to 1.44 W/(m K), as a mean over directions. That and the figures below may be far off, and count as no values. In our tests, crystals that were too anharmonic mostly came out at 0.4 to 0.9 times their measured conductivities, but CuI at 4 times. The force constants were fitted to the forces in 70 randomly displaced supercells, with Born charges found by perturbation theory with PBEsol+U, on the crystal as relaxed in that, with a U of 3.9 eV on Mn.", "By direction, the solution came to 1.36 W/(m K) along a, 1.78 along b and 1.18 along c.", "The heat capacity is 3.26 MJ/(m³ K). In displacements as large as classical thermal motion's, the cubic forces are 23% of the harmonic ones. The strongest bonds set that figure, which says little of a loosely held atom. Over all the modes, most of which carry little heat, the phonons' widths are on average 13.9% of their frequencies, and would be 9.0% without four-phonon scattering. Four-phonon collisions make 32% of the scattering of those that carry the heat.", "Half of the heat is carried by phonons below 86 cm⁻¹, and nine tenths below 441, in a spectrum that reaches 591. Half is carried by free paths of over 0.71 nm, in modes that hold 4.0% of the heat capacity. Half is carried by phonons that are faster than 2.1 km/s, and half by those that live longer than 0.62 ps. These medians follow whichever modes still carry the heat, so more scattering can raise them.", "By frequency, in steps of 50 cm⁻¹ from zero, the shares of the heat are 40, 14, 6, 6, 7, 5, 5, 4, 3 and 5%, with 4% above 500. By branch, counted from the lowest at each wavevector, the first 6 carry 14, 14, 15, 2, 1 and 1%, and the other 54 together 53%.", "These are the 8 modes with the largest shares of the heat on this mesh of 315 wavevectors, each with its number of equivalent wavevectors, its frequency, speed and lifetime, and their joint share: branch 3 at q = (0, 0, 1/9), ×2, 32 cm⁻¹, 4.6 km/s, 7.8 ps, 4.5%; branch 3 at q = (1/7, 0, 0), ×2, 41 cm⁻¹, 4.5 km/s, 4.4 ps, 3.4%; branch 3 at q = (0, 1/5, 0), ×2, 45 cm⁻¹, 4.7 km/s, 2.9 ps, 2.6%; branch 1 at q = (0, 1/5, 0), ×2, 24 cm⁻¹, 2.8 km/s, 8.1 ps, 2.5%; branch 2 at q = (0, 1/5, 1/9), ×4, 33 cm⁻¹, 2.7 km/s, 5.5 ps, 2.5%; branch 1 at q = (1/7, 0, 1/9), ×4, 28 cm⁻¹, 2.5 km/s, 6.5 ps, 2.4%; branch 3 at q = (1/7, 0, 1/9), ×4, 49 cm⁻¹, 4.1 km/s, 2.2 ps, 2.2%; branch 2 at q = (0, 1/5, 0), ×2, 29 cm⁻¹, 3.0 km/s, 5.9 ps, 2.2%. The modes nearest Γ also stand for the longer waves that the mesh misses, so their shares, and those of the lowest frequencies, depend on the mesh. The four-phonon rates are sampled at random, so the lifetime and share of a mode that is scattered mostly that way can be far off.", "It would be 24% higher without four-phonon scattering, the same with one isotope of each element, and the same by relaxation times, which treat every collision as resisting the flow. Tunnelling between modes gives 61% of it, or 0.88 W/(m K), which is left out of the shares of the heat above. Our own correction for the longest sound waves, which phono3py's mesh samples poorly, gives 5% of the conductivity. In grains of 100 nm, whose walls scatter every phonon, it is 1.40 W/(m K), or 97% as much. That includes 0.88 W/(m K) of tunnelling, which was calculated again with the walls' scattering added to the modes' widths. Of the heat in those grains, tunnelling aside, half is carried below 97 cm⁻¹ and nine tenths below 455, and the lowest three branches carry 39%. With tunnelling, the conductivity within such a grain is 1.33 W/(m K) along a, 1.74 along b and 1.13 along c. Tunnelling isn't calculated again for the mean values without four-phonon scattering and with one isotope of each element, but is held at 0.88 W/(m K).", "By the fitted force constants, the lowest optical mode at Γ is 59 cm⁻¹, moving the atoms mostly along b, with 99% of its kinetic energy on Bi; and the lowest mode of the waves that double the cell, at q = (0, 1/2, 1/2), is 38 cm⁻¹, with 87% of its kinetic energy on Bi. Under 40 cm⁻¹ the fit can be off by tens of cm⁻¹, and can hide a weak instability. A mode can be low because its atoms are heavy, so these shares needn't show which atom is held most loosely.", "At 600 K its phonons are strongly damped. Heat then also shifts their frequencies, which is left out, and can change the value by a third or more.", "A separate calculation of its harmonic spectrum, by frozen waves, found no imaginary mode at its own wavevectors.", "The remaining notes are on the crystal's structure and ground state.", "Another structure of this formula, one from the Materials Project in space group C2/c, lies 11 meV per atom below the crystal."]}, "run_times": {"this_property": ["Drawing of randomly displaced supercells: 2 s on 4 vCPUs (AMD EPYC).", "r²SCAN+U single point, 74 runs (spin-polarised): from 59 s (60 atoms, 3×3×3 k-mesh) to 6.2 min (100 atoms, 18 k-points) on 16 vCPUs (AMD EPYC), summing to 2.9 h.", "PBEsol+U single point, 5 runs (20 atoms, spin-polarised): from 8 s (24 k-points, light settings) to 29 s (150 k-points) on 4 vCPUs (AMD EPYC), summing to 71 s.", "PBEsol+U single point (20 atoms, 192 k-points, spin-polarised): 16 s on 16 vCPUs (AMD EPYC).", "PBEsol+U search for the lowest filling of the orbitals, 2 runs (20 atoms, 18 k-points, spin-polarised, light settings): 10 to 11 s each on 4 vCPUs (AMD EPYC).", "PBEsol+U relaxation (20 atoms, 72 k-points, spin-polarised, 7 steps): 16 s on 16 vCPUs (AMD EPYC).", "PBEsol+U single point with band energies, 4 runs (20 atoms, 150 k-points, spin-polarised): from 13 s (bands at 12 k-points) to 27 s (bands at 117 k-points) on 16 vCPUs (AMD EPYC), summing to 74 s.", "PBEsol+U DFPT permittivity and Born charges with their ground state (20 atoms, 150 k-points, further k-points of its own for the field's response, spin-polarised): 3.7 min on 16 vCPUs (AMD EPYC).", "phono3py and FourPhonon, phonon Boltzmann transport with three-phonon scattering and randomly sampled four-phonon processes, after a fit of force constants to given forces (20 atoms, 315 three-phonon q-points): 5.4 min on 16 vCPUs (AMD EPYC).", "Together these used 49 vCPU-hours."]}}